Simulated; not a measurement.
{"formula": "InGaO3", "space_group": "P6_3/mmc", "property": "dielectric response", "method": {"name": "r²SCAN perturbation theory, at 0 K", "program": "dft", "known_error": "In our tests against measurements, in r²SCAN, electronic permittivities of main-group and closed-shell compounds were typically 4% too high (65 crystals), and static ones under 20 were 4% off (85, mostly measured at room temperature)."}, "notes": ["The indices and the reflectance, at normal incidence, hold well below the gap and above the vibrations, and the polarisability is by Clausius and Mossotti's relation. A single permittivity is a mean over directions, and the single index and the reflectance follow from the mean electronic permittivity. The principal indices are listed lowest first, and the birefringence is their spread.", "Tensors have x along a and y in the plane of a and b, and a Born tensor is that of the atom at its site's listed position, with a row for each direction of the field. An element's sites are numbered in the structure's order.", "The listed frequencies are harmonic, at Γ and transverse, with each degenerate set given once. Stability away from Γ wasn't calculated.", "The remaining notes are on the crystal's structure and ground state.", "The gap of an oxide of Zn, Cd, In or tetravalent Sn in r²SCAN is often half the real one."], "structure": {"cell": {"a": 3.321, "c": 12.046}, "sites": [["In", "2a", 0, 0, 0], ["Ga", "2c", "1/3", "2/3", 0.25], ["O", "2b", 0, 0, 0.25], ["O", "4f", "1/3", "2/3", 0.0875]], "relaxed_in": "r²SCAN", "starting_structure": "a measured one from the Crystallography Open Database"}, "values": {"static_permittivity": 11.8, "electronic_permittivity": 4.09, "ionic_permittivity": 7.66, "refractive_index": 2.02, "principal_refractive_indices": [2.013, 2.028, 2.028], "birefringence": 0.015, "reflectance_below_the_gap": 0.115, "electronic_polarisability_Å3_per_formula_unit": 6.97, "static_permittivity_tensor": [[9.58, 0, 0], [0, 9.58, 0], [0, 0, 16.1]], "electronic_permittivity_tensor": [[4.11, 0, 0], [0, 4.11, 0], [0, 0, 4.05]], "born_charges_e": [{"site": "In", "mean": 3.29, "tensor": [[3.46, 0, 0], [0, 3.46, 0], [0, 0, 2.95]]}, {"site": "Ga", "mean": 3.12, "tensor": [[2.87, 0, 0], [0, 2.87, 0], [0, 0, 3.63]]}, {"site": "O1", "mean": -2.12, "tensor": [[-2.3, 0, 0], [0, -2.3, 0], [0, 0, -1.76]]}, {"site": "O2", "mean": -2.14, "tensor": [[-2.01, 0, 0], [0, -2.01, 0], [0, 0, -2.41]]}], "infrared_active_frequencies_cm-1": [136, 203, 319, 381, 547, 551], "permittivity_that_each_adds": [0.02, 2.24, 1.45, 3.13, 0.5, 0.32], "other_optical_frequencies_cm-1": [87, 108, 156, 183, 378, 380, 383, 440, 547, 641, 643, 674], "highest_polar_longitudinal_frequency_cm-1": 667}, "ground_state": {"method": "r²SCAN", "program": "dft", "energy_above_hull_meV_per_atom": 0, "magnetic_order": "none"}, "notes_on_the_results": {"notes": ["Of the 7.66 that the ions add to the mean permittivity, 3.13 comes from the vibration at 381 cm⁻¹ (kinetic energy 83% O and 13% In), 2.24 from that at 203 cm⁻¹ (53% O and 39% In) and 1.45 from that at 319 cm⁻¹ (61% Ga and 31% O). The polar vibrations' mean frequency, weighted by what each adds and taken over inverse squares, is 287 cm⁻¹.", "The lowest optical vibration's kinetic energy is 87% In and 13% O, and the highest one's 89% O and 11% Ga.", "The structure's symmetry forbids piezoelectricity."]}, "run_times": {"this_property": ["r²SCAN DFPT Γ-point phonons, permittivity and Born charges with their ground state (10 atoms, 192 k-points, 256-point k-mesh for the field's response in a reduced basis): 73 s on 16 vCPUs (AMD EPYC)."]}}